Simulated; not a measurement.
{"molecule": "PbH", "what": "The cross section and rate for the ionisation of lead monohydride by electrons, with its polarisability, in the gas", "formula": "HPb", "about": "Each species is calculated as one molecule in vacuum, in its lowest form found. Molecules are chosen to fill series, and some have never been made.", "series": ["The ions of MH, in the gas", "The ions of PbX, in the gas", "The ions of PbHₙ, in the gas"], "method": {"structure": "The lowest form found of the neutral, a doublet, from starts that the learned potential OrbMol-v2 proposed. It was relaxed in ωB97X-D3(BJ), in PySCF.", "cross_section": "The binary-encounter-Bethe (BEB) model of Kim and Rudd (Phys. Rev. A 50, 3954), a formula with no fitted constant, on the binding and kinetic energies of Hartree–Fock orbitals from PySCF 2.15.1. Those are in def2-TZVP. The level with the largest share (94%) of the orbital that ωB97X-D3(BJ)'s ion lacks is moved to ωB97M-V's vertical ionisation energy, as is any that lies above that, and the others keep Hartree–Fock's energies, which are often too deep. The rates depend strongly on those levels, so they're rougher than the peak. It's the total over all the ions that a collision gives, but leaves out excitation followed by autoionisation. Orbitals of like energies are listed together. Atoms beyond Ne have that basis uncontracted, and SBKJC core potentials, after Huo and Kim (Chem. Phys. Lett. 319, 576). Ionisation from those cores is left out. Pb's 5d shell would add 13% to PbF2's peak.", "on_G₀W₀'s_levels": "The same sum, on ωB97X-D3(BJ)'s orbitals in that basis, with their binding energies from PySCF's G₀W₀ (density-fitted, by analytic continuation), and with no level moved. Each estimates a band of the photoelectron spectrum, without spin–orbit coupling, though beyond about 20 eV a real band often breaks up into satellites. Levels that DFT puts deeper than 40 eV only keep DFT's energies, and are marked so. A level's make-up is Löwdin's, in the free atoms' orbitals. Each spin has levels of its own, which only roughly stand for the ion's multiplets.", "dipole_and_polarisability": "ωB97M-V without its VV10 term, in PySCF, with all electrons in x2c-TZVPPall and diffuse functions. The polarisability is the electronic part alone, from the dipole in small static fields."}, "checks_against_measurements": ["On 13 measured peak cross sections of main-group molecules (etchants, CO2 and halides of Si, Ga, Ge and Sn), BEB on Hartree–Fock's levels is off by a mean of 1.54 Å² (20.6%), and it misses the limits that were set beforehand (20% in values, 50% in their differences, and 85% of those with the right sign). Its mean signed error is -9.8%, and its largest is 3.71 Å². Its differences between related molecules are 38% off, and 10 of the 11 that are clearly not zero have the right sign. On those 13, BEB on G₀W₀'s levels is off by 22.7%, and misses the limits too. On 7 more (alcohols, oxides of nitrogen and C2H2), which are too few to judge, the two are off by 12.5% and 20.6%, or 16.1% and 19.5% with a rough value for SiMe4.", "The rates, and the cross sections away from the peak, aren't checked.", "On 240 measured photoelectron bands up to 20 eV, of 50 small closed-shell molecules with no metal (matched in order), G₀W₀ is off by a mean of 0.24 eV (1.6%) and at most 1.0 eV, which passes the limit of 3% that was set beforehand. On 58 measured first bands of closed shells, many with heavy atoms, G₀W₀ is off by a mean of 0.15 eV (1.3%) and at most 0.5 eV, which passes the limit of 3% that was set beforehand. Radicals' aren't checked.", "On 16 measured polarisabilities (of hydrides, halides, three metallocenes and OsO4), ωB97M-V is off by a mean of 0.31 Å³ (3.6%), which passes the limit of 6% that was set beforehand, as do its trends. It had no case like this one, so this counts as unchecked."], "vertical_ionisation_energy_eV": {"ωB97M-V": 7.24, "PBE0-D3(BJ)": 7.3, "r²SCAN-D4": 7.39, "B2GP-PLYP-D3(BJ)": 7.23, "CCSD(T)": 7.25}, "Hartree–Fock_orbitals_[binding_eV,kinetic_eV,electrons]": [[6.8, 7.3, 1, "moved to the ionisation energy"], [9.4, 10.5, 1], [9.6, 10.4, 1], [16.0, 7.9, 1], [17.4, 7.4, 1]], "BEB_cross_section_Å²": {"8 eV": 0.225, "10 eV": 0.93, "12 eV": 1.89, "15 eV": 3.0, "20 eV": 4.29, "30 eV": 5.51, "50 eV": 5.75, "70 eV": 5.35, "100 eV": 4.67, "200 eV": 3.2, "500 eV": 1.68, "1000 eV": 0.972}, "its_peak": {"eV": 42, "Å²": 5.81}, "BEB_rate_coefficient_for_Maxwellian_electrons_m³_per_s": {"kT = 2 eV": {"value": 1e-15, "with_the_methods'_highest_and_lowest_ionisation_energies": [9.3e-16, 1e-15]}, "kT = 3 eV": {"value": 4.9e-15, "with_the_methods'_highest_and_lowest_ionisation_energies": [4.6e-15, 4.9e-15]}, "kT = 5 eV": {"value": 2e-14, "with_the_methods'_highest_and_lowest_ionisation_energies": [1.9e-14, 2e-14]}, "kT = 10 eV": {"value": 6.6e-14, "with_the_methods'_highest_and_lowest_ionisation_energies": [6.4e-14, 6.6e-14]}}, "on_G₀W₀'s_levels": {"G₀W₀_levels_[binding_eV,kinetic_eV,electrons,make-up]": [[6.9, 7.5, 1, "98% Pb 6p"], [9.4, 10.8, 1, "44% Pb 6p, 41% H 1s"], [9.7, 10.8, 1, "44% Pb 6p, 42% H 1s"], [15.5, 7.8, 1, "80% Pb 6s"], [16.4, 7.6, 1, "84% Pb 6s"]], "BEB_cross_section_Å²": {"8 eV": 0.384, "10 eV": 1.12, "12 eV": 2.09, "15 eV": 3.2, "20 eV": 4.55, "30 eV": 5.77, "50 eV": 5.97, "70 eV": 5.54, "100 eV": 4.83, "200 eV": 3.29, "500 eV": 1.73, "1000 eV": 0.998}, "its_peak": {"eV": 42, "Å²": 6.04}, "BEB_rate_coefficient_for_Maxwellian_electrons_m³_per_s": {"kT = 2 eV": 1.2e-15, "kT = 3 eV": 5.6e-15, "kT = 5 eV": 2.2e-14, "kT = 10 eV": 7e-14}, "agreement": "Its first level, at 6.87 eV, is within 1% of ωB97M-V's vertical ionisation energy without its spin–orbit shift. Its peak is 4% above that on Hartree–Fock's levels, and its rate at kT = 3 eV is 14% above theirs."}, "in_ωB97M-V": {"dipole_moment_D": 1.06, "mean_polarisability_Å³": 8.29}, "atoms_in_ωB97X-D3(BJ)_Å": "Pb 0.000 0.000 0.000; H -0.111 0.982 1.547", "run_times": ["ωB97X-D3(BJ) relaxations of a neutral species, with its vibrations, and its single points in four functionals and with spin–orbit coupling, and its ions at that structure, its Hartree–Fock orbitals and its dipole in small fields, in PySCF (2 atoms): 118 s on 4 vCPUs (AMD EPYC).", "ωB97X-D3(BJ) single points of a neutral and its cation, with the neutral's Hartree–Fock orbitals and G0W0 levels, in PySCF (2 atoms): 14 s on 4 vCPUs (AMD EPYC)."]}